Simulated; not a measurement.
{"formula": "BaMg2(BO3)2", "space_group": "P-1", "property": "Bader charges", "method": {"name": "r²SCAN, with Bader's analysis of the density", "program": "our DFT code", "known_error": "In our tests on over 100 crystals, our DFT code's and VASP's mean charges of an element differed by 0.01 e in the median, and by about 0.3 e at most, in perchlorates, where our DFT code's match a calculation with all the electrons."}, "notes": ["A Bader charge is not an oxidation state: in a salt it's usually smaller, and in an alloy it also counts how the atoms share the space.", "Our own script averages the atoms' charges, and gives any maximum of the density on a bond between two like atoms of a non-metal or metalloid to those atoms.", "The remaining notes are on the crystal's structure and ground state.", "The gap in r²SCAN is typically 20 to 30% too narrow, by our tests."], "structure": {"cell": {"a": 4.975, "b": 5.183, "c": 6.91, "alpha": 86.47, "beta": 73.28, "gamma": 62.34}, "sites": [["Ba", "1a", 0, 0, 0], ["Mg", "2i", 0.4243, 0.3219, 0.6433], ["B", "2i", 0.2685, 0.3068, 0.2723], ["O", "2i", 0.0225, 0.535, 0.2233], ["O", "2i", 0.3368, 0.022, 0.2404], ["O", "2i", 0.478, 0.3542, 0.3465]], "relaxed_in": "r²SCAN", "starting_structure": "a calculated one from the Alexandria database"}, "values": {"mean_charges_e": {"Ba": 1.66, "Mg": 1.75, "B": 2.41, "O": -1.66}, "mean_basin_volumes_Å3": {"Ba": 25.0, "Mg": 5.2, "B": 1.6, "O": 18.6}}, "ground_state": {"method": "r²SCAN", "program": "our DFT code", "energy_above_hull_meV_per_atom": 71, "magnetic_order": "none"}, "run_times": {"this_property": ["Our DFT code, r²SCAN single point with Bader charges (11 atoms, 280 k-points): 11 s on 16 vCPUs (AMD EPYC)."]}}